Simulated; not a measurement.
{"formula": "NaFe(SO4)2", "space_group": "C2/m", "property": "lattice thermal conductivity", "of": {"temperature_K": 300}, "method": {"name": "the phonons' Boltzmann equation with three-phonon, four-phonon and isotope scattering but none by spins, and wave-like tunnelling between branches, on forces from r²SCAN+U", "program": "The DFT code, and phono3py 4.13, with our own scripts for the force constants, the four-phonon rates and the isotopes' scattering", "known_error": "In our test of r²SCAN near 300 K on 44 crystals that are bonded in three dimensions, it lay typically 13% above single crystals' measured values and 50% above polycrystals', and one in ten was off by a factor of 2. None of those was a metal or a magnet, or held hydrogen. Our first tests had four-phonon rates from the quartic constants alone. With this record's method, on r²SCAN's or r²SCAN+rVV10's forces from the DFT code, 68 crystals' conductivities near 300 K lay a median of 12% above their measured values, and missed them by a factor of 1.3 on average. Most of those have no molecular ion."}, "notes": ["The crystal is taken as perfectly ordered, and any mixing of its elements on one kind of site, as in a solid solution, would usually lower the conductivity, and greatly if their masses differ widely.", "The conductivity is a mean over directions, for the perfect lattice as it is at 0 K, whether or not that survives to this temperature.", "The force constants were fitted to the forces in 58 randomly displaced supercells, with Born charges found by perturbation theory with PBEsol+U, on the crystal as relaxed in that, with a U of 3.5 eV on Fe.", "The strongest bonds set the cubic forces' share, which says little of a loosely held atom.", "The carriers' medians are weighted by the heat that each mode carries, and that of the free path needn't be the product of the other two. These medians follow whichever modes still carry the heat, so more scattering can raise them.", "The carriers' speed along a direction is only its part that way, and the figures that name no direction are of the mean.", "Branches are counted from the lowest at each wavevector.", "The phonons' mesh has 630 wavevectors, and a listed mode's share of the heat is that of all its equivalent wavevectors together. The modes nearest Γ also stand for the longer waves that the mesh misses, so their shares, and those of the lowest frequencies, depend on the mesh.", "Tunnelling between branches is in the conductivity, and is left out of the shares of the heat and of the medians.", "An element's sites are numbered in the order in which the structure lists them.", "The heat capacity and the diffusivity too are the vibrations' alone.", "Wavevectors q are in the reciprocal axes of the conventional cell.", "The remaining notes are on the crystal's structure and ground state.", "In our tests on oxides, the gap in r²SCAN with a U missed measured ones by 0.5 eV on average, and was about as often too wide as too narrow.", "r²SCAN+U can choose the wrong magnetic order, or give one to a crystal that really has none."], "structure": {"cell": {"a": 8.019, "b": 5.2, "c": 7.09, "beta": 91.52}, "sites": [["Na", "2a", 0, 0, 0], ["Fe", "2c", 0, 0, 0.5], ["S", "4i", 0.3601, 0, 0.723], ["O", "4i", 0.2406, 0, 0.5599], ["O", "4i", 0.2824, 0, 0.9036], ["O", "8j", 0.0313, 0.2672, 0.2947]], "relaxed_in": "r²SCAN+U (U = 2.5 eV on Fe)", "starting_structure": "a calculated one from the Materials Project"}, "values": {"conductivity_W_per_m_K": 2.1, "conductivity_by_axis_W_per_m_K": {"a": 1.8, "b": 3.3, "c": 1.2}, "principal_conductivities_W_per_m_K": [1.0, 2.0, 3.3], "isotopically_pure_conductivity_W_per_m_K": 2.1, "conductivity_in_100_nm_grains_W_per_m_K": 1.9, "conductivity_by_axis_within_one_100_nm_grain_W_per_m_K": {"a": 1.6, "b": 3.0, "c": 1.1}, "frequency_below_which_heat_is_carried_in_100_nm_grains_cm-1": {"50%": 80, "90%": 279}, "percent_of_heat_by_the_lowest_three_branches_in_100_nm_grains": 57, "lattice_thermal_diffusivity_mm2_per_s": 0.94, "isochoric_heat_capacity_MJ_per_m3_K": 2.22, "heat_carriers": {"median_free_path_nm": 4.6, "median_speed_km_per_s": 2.8, "median_lifetime_ps": 1.6, "percent_of_heat_capacity_that_carries_half_the_heat": 3.4}, "heat_carriers_along_the_best_direction": {"median_speed_km_per_s": 2.6, "median_lifetime_ps": 1.5, "percent_of_heat_capacity_that_carries_half_the_heat": 2.1}, "heat_carriers_along_the_worst_direction": {"median_speed_km_per_s": 1.3, "median_lifetime_ps": 1.6, "percent_of_heat_capacity_that_carries_half_the_heat": 2.0}, "frequency_below_which_heat_is_carried_cm-1": {"50%": 76, "90%": 264}, "percent_of_heat_by_frequency_cm-1": {"0 to 50": 24, "50 to 100": 41, "100 to 150": 13, "150 to 200": 8, "200 to 250": 3, "250 to 300": 4, "300 to 350": 1, "350 to 400": 1, "400 to 450": 0, "over 450": 5}, "percent_of_heat_by_branch": {"1": 20, "2": 24, "3": 17, "4": 9, "5": 4, "6": 4, "7 to 36": 24}, "modes_that_carry_the_most_heat": [{"branch": 3, "at": "q = (1/5, 0, 0)", "equivalent_wavevectors": 2, "frequency_cm-1": 46, "speed_km_per_s": 5.5, "lifetime_ps": 8.2, "percent_of_heat": 2.8}, {"branch": 3, "at": "q = (0, 1/9, 0)", "equivalent_wavevectors": 2, "frequency_cm-1": 52, "speed_km_per_s": 6.9, "lifetime_ps": 5.1, "percent_of_heat": 2.3}, {"branch": 2, "at": "q = (1/5, 0, 0)", "equivalent_wavevectors": 2, "frequency_cm-1": 29, "speed_km_per_s": 3.3, "lifetime_ps": 17, "percent_of_heat": 2.1}, {"branch": 2, "at": "q = (0, 1/9, 0)", "equivalent_wavevectors": 2, "frequency_cm-1": 27, "speed_km_per_s": 3.8, "lifetime_ps": 14, "percent_of_heat": 1.9}, {"branch": 3, "at": "q = (1/5, 1/9, 0)", "equivalent_wavevectors": 4, "frequency_cm-1": 68, "speed_km_per_s": 6.1, "lifetime_ps": 2.7, "percent_of_heat": 1.8}, {"branch": 2, "at": "q = (1/5, 1/9, 0)", "equivalent_wavevectors": 4, "frequency_cm-1": 39, "speed_km_per_s": 3.4, "lifetime_ps": 7.7, "percent_of_heat": 1.5}, {"branch": 3, "at": "q = (0, 1/9, 1/7)", "equivalent_wavevectors": 4, "frequency_cm-1": 60, "speed_km_per_s": 6.4, "lifetime_ps": 1.9, "percent_of_heat": 1.2}, {"branch": 2, "at": "q = (0, 1/9, 1/7)", "equivalent_wavevectors": 4, "frequency_cm-1": 31, "speed_km_per_s": 3.0, "lifetime_ps": 7.0, "percent_of_heat": 1.0}], "heat_capacity_weighted_anharmonic_linewidth_percent_of_frequency": 4.0, "cubic_forces_at_classical_thermal_displacements_percent_of_harmonic": 13, "four_phonon_percent_of_heat_carrying_phonons_scattering": 11, "tunnelling_percent_of_conductivity": 16}, "ground_state": {"method": "r²SCAN+U", "program": "dft", "energy_above_hull_meV_per_atom": 0, "magnetic_order": "antiferromagnetic"}, "notes_on_the_results": {"notes": ["The isotopes' scattering is by Tamura's formula, with each atom's density of modes from our own sum over 27,777 wavevectors, in place of phono3py's widths.", "The four-phonon rates are our own sum of the golden rule. Beside the quartic constants, their amplitude has the cubic ones in second order, which cancel much of the quartic term where stiff bonds swing.", "Resonances, which the three-phonon rates already count, are subtracted from the four-phonon ones, and a rate that then falls below zero is set to zero.", "The direction of the lowest principal value lies 23° from the normal to a and b.", "The forces are those of the antiferromagnetic state that was calculated, at 0 K. Its spins then have less symmetry than the crystal, so the fit averages the force constants over their domains, and misses the harmonic forces by 0.8%. Heat that the spins carry is left out, and so is their scattering of phonons. That scattering would lower the lattice's part, above all where the spins are disordered. In our test at 300 K, MnF₂, MnO and MnTe, and NiO and Fe₂O₃ with a U, came out at 0.7 to 1.4 times their measured conductivities, but Cr₂O₃ at 3.4 times.", "The conductivity would be 12% higher without four-phonon scattering, and 4% lower in the relaxation-time approximation.", "Our own correction for the longest sound waves, which phono3py's mesh samples poorly, gives 8% of the conductivity.", "The grains' walls are taken to scatter every phonon. The conductivity in grains includes 0.35 W/(m K) of tunnelling, which was calculated again with the walls' scattering added to the modes' widths. The values by axis within one grain include tunnelling.", "Tunnelling isn't calculated again for the mean values without four-phonon scattering and with one isotope of each element, but is held at 0.34 W/(m K).", "By the fitted force constants, the lowest optical mode at Γ is 77 cm⁻¹, moving the atoms mostly along b, with 56% of its kinetic energy on Na and 43% on O (20% on O3 and 19% on O2); and the lowest mode of the waves that double the cell, at q = (1, 0, 1/2), is 28 cm⁻¹, with 56% of its kinetic energy on O (46% on O3) and 40% on Na. Under 40 cm⁻¹ the fit can be off by tens of cm⁻¹, and can hide a weak instability. A mode can be low because its atoms are heavy, so these shares needn't show which atom is held most loosely.", "A separate calculation of its harmonic spectrum, by frozen waves, found no imaginary mode at its own wavevectors."]}, "run_times": {"this_property": ["Drawing of randomly displaced supercells: 3 s on 4 vCPUs (AMD EPYC).", "r²SCAN+U single point, 62 runs (spin-polarised): from 11 s (72 atoms, 4 k-points) to 42 s (120 atoms, 6 k-points) on 16 vCPUs (AMD EPYC), summing to 22 min.", "PBEsol+U single point (24 atoms, 32 k-points, spin-polarised): 23 s on 4 vCPUs (Intel Xeon).", "PBEsol+U single point (24 atoms, 144 k-points, spin-polarised): 16 s on 16 vCPUs (AMD EPYC).", "PBEsol+U relaxation (24 atoms, 32 k-points, spin-polarised, 7 steps): 19 s on 16 vCPUs (AMD EPYC).", "PBEsol+U single point with band energies, 3 runs (24 atoms, 144 k-points, spin-polarised): from 17 s (bands at 30 k-points) to 32 s (bands at 133 k-points) on 16 vCPUs (AMD EPYC), summing to 73 s.", "PBEsol+U DFPT permittivity and Born charges with their ground state (24 atoms, 60 k-points, further k-points of its own for the field's response, spin-polarised): 48 s on 16 vCPUs (AMD EPYC).", "phono3py and our own script, phonon Boltzmann transport with three-phonon scattering and randomly sampled four-phonon processes, after a fit of force constants to given forces (12 atoms, 630 three-phonon q-points): 11 min on 16 vCPUs (AMD EPYC).", "Together these used 9.6 vCPU-hours."]}}